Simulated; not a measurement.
{"formula": "BaAsN", "space_group": "C2/m", "property": "optical response and colour of a metal", "method": {"name": "r²SCAN+rVV10", "program": "dft", "known_error": "In our tests on 21 metals, its reflectance near 633 nm missed the measured one by 4 percentage points in the median, but by 19 to 28 in copper, TiN and AuAl₂, and in an earlier test by 38 in VN."}, "notes": ["The spectrum is that of independent particles, without local fields or spin–orbit coupling. The free electrons' damping isn't calculated, but taken as 0.1 eV. The transitions between bands are smeared by 0.1 eV, and their lifetimes, which would smooth peaks and dips, are left out.", "A reflectance is a flat surface's at normal incidence, and the colour is that of its mirror reflection in daylight. They and ε are means over polarisations. The film is free-standing and has that mean ε, and the sunlight is AM1.5G. The sphere is far smaller than the wavelength, and a value for a range is a mean over photon energy. The dip is the lowest clear local minimum from 390 to 750 nm, and its place is only rough.", "The lowest plasmon is taken as the first energy at which ε₁ rises through zero with an ε₂ under 2, or under 5 if that zero is sharp. The strongest peak of energy loss can lie far higher. Over 8 eV ε₁ often grazes zero, so the plasmon can be many eV wide, and another zero could have counted. Its energy hasn't been tested against measurement."], "values": {"unscreened_plasma_energy_of_free_electrons_eV": 3.25, "least_unscreened_plasma_energy_over_polarisations_eV": 1.14, "polarisation_of_plasmon_and_onset": "in the direction in which the crystal conducts best", "lowest_plasmon_eV": 8.97, "interband_onset_eV": null, "reflectance_percent": {"450 nm": 21, "550 nm": 21, "633 nm": 33, "650 nm": 33}, "permittivity_at_633_nm": {"ε1": -0.2, "ε2": 6.9}, "dip_in_reflectance": {"wavelength_nm": 500, "reflectance_percent": 19}, "interband_ε2": {"0.5 eV": 16, "0.75 eV": 16, "1 eV": 8.1, "1.25 eV": 4.5, "1.5 eV": 4.2, "2 eV": 6.0, "3 eV": 3.8, "5 eV": 4.4}, "plasmonic_quality_−ε1/ε2_at_633_nm": 0.03, "colour_CIELAB": {"L*": 56, "a*": 12, "b*": 5, "C*": 13}, "sunlight_absorbed_by_an_opaque_piece_percent": 60, "daylight_through_a_10_nm_film_percent": 65, "width_of_hyperbolic_range_eV": 0.96, "absorption_of_a_small_sphere_in_water_um2_per_um3": {"400 to 700 nm": 18, "700 to 1350 nm": 16}, "mean_interband_ε2_from_800_to_2500_nm": 9.2}, "structure": {"cell": {"a": 16.387, "b": 4.512, "c": 4.461, "beta": 94.96}, "sites": [["Ba", "4i", 0.1354, 0, 0.4647], ["As", "4i", 0.2883, 0, 0.0117], ["N", "4i", 0.023, 0, 0.9074]], "relaxed_in": "r²SCAN+rVV10", "starting_structure": "a calculated one from the Alexandria database"}, "ground_state": {"method": "r²SCAN+rVV10", "program": "dft", "energy_above_hull_meV_per_atom": 87, "magnetic_order": "none"}, "notes_on_the_results": {"notes": ["The free electrons' plasma energy is 3.25 eV (4.1 along b, 3.7 along c and 1.1 perpendicular to the bc plane). The plasmon is given for light polarised in the direction in which the crystal conducts best. That polarisation's ε₁ first rises through zero at 2.32 eV, but with an ε₂ of 5.5 that is too damped to count as a plasmon. The lowest zero that is sharp, or has little loss, is the plasmon at 8.97 eV.", "Up to 8 eV, the mean ε₂ of the transitions between bands has local peaks of 8.0 at 1.8 eV, 6.3 at 3.4 eV and 5.3 at 5.9 eV. For light polarised in the direction in which the crystal conducts best, the ε₂ of the transitions between bands is already over 1 at 0.3 eV, the lowest energy that is looked at, so no onset is given. A clear window, in which it stays under 1 just above the plasmon, is looked for only where the plasmon lies under 5 eV.", "At 633 nm, by axis, ε is −2.7 + 7.9i along b, 0.73 + 11i perpendicular to the bc plane and 1.4 + 1.8i along c. Depending on the polarisation, the reflectance runs from 10 to 47%, a contrast of 38 points by the unrounded values.", "Between 0.5 and 5 eV, a small sphere of it in water absorbs with its most prominent peak at 1.34 eV, where its cross-section for each volume is 31 μm² per μm³ and ε is −3.2 + 1.8i for the polarisation that absorbs most. By 5 eV that cross-section has risen further, to 57. The sphere's plasmon needs ε₁ near −3.5 and a small ε₂.", "From 0.50 eV to 1.46 eV the crystal is hyperbolic: ε₁ is negative for one polarisation and positive for another, and in both larger in size than ε₂. The loss matters least at 1.08 eV, where ε is −8.1 + 2.5i along c and 8.6 + 4.0i perpendicular to the bc plane. Its lower end is set by the positive ε₁, and just beyond it ε is 5.3 + 5.5i perpendicular to the bc plane. Its upper end is set by the negative ε₁, and just beyond it ε is −1.6 + 1.6i along c."]}, "run_times": {"this_property": ["r²SCAN+rVV10 single point with independent-particle optics (6 atoms, 384 k-points, 192-point k-mesh for the optics, 87 bands, k·p interpolation between the k-points): 93 s on 4 vCPUs (Intel Xeon)."]}}